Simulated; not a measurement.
{"material": "Fm-3m AcH₂(110) on Fd-3m LuIr₂(110)", "family": "joints between two conductors", "design": {"substrate": "LuIr2", "film": "AcH2", "fit": 1}, "method": "One abrupt interface between two stoichiometric slabs in vacuum, at 0 K, with the film strained to the substrate. Indices are on the axes of each space group's standard setting. Each crystal was relaxed beforehand in r²SCAN+rVV10 in VASP. The learned potential PET-MAD ranked its faces and endings, and with D3 chose the arrangement, and but for magnetic metals and some other magnets set the film's thinning and inner displacements and each slab's far face, which DFT holds as they are. r²SCAN+rVV10 in our DFT code (PAW, 480 eV, dipole correction) relaxed up to 6 Å on each side of the interface, and the same atoms of each slab alone, for up to three pairs of endings. The values are those of the pair with the highest work of separation less the cost of its two cuts, which is the potential's less what the bare slabs gain in DFT.", "check_against_measurements": {"summary": "The works were compared with published values for 30 pairs. The 6 pairs of solid elements, whose values rest on estimated surface energies, were 0.27 J/m² off (root mean square), but the 24 of a metal on a carbide, nitride or boride, mostly measured as liquid drops and then raised by 28% (the median by which the solid metals' calculated surface energies exceed their liquids' measured surface tensions), were 1.3 J/m² too high on average, and their differences hardly beat predicting none (1.15 against 1.26 J/m²). The work functions of 41 faces, nearly all of elements, were 0.31 eV off, and 0.11 eV too low on average. Works between other compounds, and the distance, are unchecked. About a fifth of the library was added after this comparison: most of its magnets, ordered alloys and semimetals, every crystal of over 24 atoms, and those with Pr, Nd or a noble gas.", "properties": {"work of separation": {"bar": "missed, with an error in a change of 1.18 J/m², against a bar of 0.45 and 1.44 for predicting no change", "least_change_taken_as_resolved": "1.45 J/m²"}, "contact potential": {"bar": "missed, with an error in a change of 0.41 eV, against a bar of 0.30 and 0.82 for predicting no change", "least_change_taken_as_resolved": "0.45 eV"}}}, "known_limit": "Where our DFT code holds a lanthanide's 4f shell in the core, it uses pslibrary's PAW files with an added f projector. That projector was set by agreement with VASP, so a repeat in VASP isn't wholly independent.", "warnings": ["The 4f electrons of Lu are held in the core, as for a trivalent atom, by pslibrary's PAW files with an added f projector that was set by agreement with VASP.", "Nothing tests how far the two crystals would react in time, or whether this interface could be grown. Other faces, endings or oxygen contents can give very different values."], "caution": "Some of these results are doubtful; see the notes after them.", "substrate": {"formula": "LuIr2", "space_group": "Fd-3m", "lattice_lengths_A": [7.431, 7.431, 7.431], "face": "(110)", "cells_in_the_ending": 1, "outer_planes_before_relaxing": "Ir₂, Lu₂Ir₂ at 1.3 Å, Ir₂ at 2.6 Å", "on_the_relaxed_bare_face": "each element's outermost atom lies at a depth of 0.0 Å for Ir and 1.0 Å for Lu", "bare_work_function_eV": 4.7}, "film": {"formula": "AcH2", "space_group": "Fm-3m", "lattice_lengths_A": [5.901, 5.901, 5.901], "face": "(110)", "cells_in_the_ending": 1, "outer_planes_before_relaxing": "AcH₂, AcH₂ at 2.1 Å", "on_the_relaxed_bare_face": "each element's outermost atom lies at a depth of 0.0 Å for H and 0.1 Å for Ac", "note": "The lattice lengths are the unstrained crystal's, and the bare levels the strained film's.", "bare_work_function_eV": 1.79}, "fit": "3 cells of AcH₂(110) on 2 of LuIr₂(110), with [1-1-2] along [001], in 78.1 Å² and 114 atoms; the film is strained by +2.8% and +2.8% in the plane and −1.5% along its normal", "values": {"work_of_separation_J_per_m2": 2.99, "shortest_distance_across_A": 1.64, "contact_potential_eV": -2.91}, "standard_errors": {}, "definitions": {"work_of_separation_J_per_m2": "The energy to part the interface into two relaxed slabs, with the film still strained.", "shortest_distance_across_A": "The shortest distance between an atom of the substrate and one of the film.", "contact_potential_eV": "The film's work function less the substrate's, on the bare faces that join."}, "search": ["the learned potential PET-MAD, with D3's dispersion, relaxed 30 placings of 3 pairs of endings, and has a work of separation of 3.19 J/m² for this one", "LuIr₂ ends, before relaxing and in one cell of its face, in Ir₂, Lu₂Ir₂ at 1.3 Å, Ir₂ at 2.6 Å", "AcH₂ ends, before relaxing and in one cell of its face, in AcH₂, AcH₂ at 2.1 Å"], "other_endings": ["in the same DFT with LuIr₂ ending in Ir, Lu₂Ir₂ at 1.3 Å, Ir₂ at 2.6 Å (the cut goes through a plane of Ir₂, and leaves it partly filled, with Ir), which ranks 0.72 J/m² behind: contact potential −2.57 eV and work of separation 2.19 J/m², with a bare work function of 4.36 eV for LuIr₂ and H–Ir nearest across (its joined cell's furthest atom, of H, moved 2.26 Å; less sure, for a rearranged joined cell)", "in the same DFT with LuIr₂ ending in Lu₂Ir₂, Ir₂ at 1.3 Å, Lu₂Ir₂ at 2.6 Å, which ranks 1.07 J/m² behind: contact potential −2.10 eV and work of separation 1.89 J/m², with a bare work function of 3.89 eV for LuIr₂ and H–Ir nearest across (its joined cell's furthest atom, of H, moved 2.21 Å; less sure, for a rearranged joined cell)"], "bonding": "shortest distance across 1.64 Å (H–Ir, the film's atom first); contacts within 1.17 times their covalent radii and 0.7 Å of both atoms' shortest: H–Ir 5.1 per nm² at 1.64–1.67 Å, Ac–Ir 3.8 per nm² at 2.93–3.45 Å, Ac–Lu 2.6 per nm² at 3.16 Å", "structure": {"cell_A": [[0.0, 7.431, 0.0], [-10.508, 0.0, 0.0], [0.0, 0.0, 38.4]], "symbols": "Lu Lu Ir Ir Ir Ir Lu Lu Ir Ir Ir Ir Lu Lu Ir Ir Ir Ir Lu Lu Ir Ir Ir Ir Lu Lu Ir Ir Ir Ir Lu Lu Ir Ir Ir Ir Lu Lu Ir Ir Ir Ir Lu Lu Ir Ir Ir Ir Lu Lu Ir Ir Ir Ir Lu Lu Ir Ir Ir Ir Ac H H Ac H H Ac H H Ac H H Ac H H Ac H H Ac H H Ac H H Ac H H Ac H H Ac H H Ac H H Ac H H Ac H H Ac H H Ac H H Ac H H Ac H H", "substrate_atoms": 60, "positions_from_the_learned_potential_A": [[-5.25, 1.98, 7.68], [-2.62, 7.3, 7.68], [-1.31, 4.64, 7.78], [-3.94, 4.64, 7.78], [-2.62, 2.69, 8.71], [-5.25, 6.6, 8.7], [-2.62, 5.55, 10.22], [-5.25, 3.73, 10.22], [-3.94, 0.92, 10.19], [-1.31, 0.93, 10.19], [-5.25, 6.5, 11.43], [-2.63, 2.79, 11.43], [-5.25, 1.86, 12.76], [-2.63, 0.0, 12.76], [-1.31, 4.64, 12.76], [-3.94, 4.64, 12.76], [-2.66, 2.77, 14.05], [-5.22, 6.51, 14.05], [-2.62, 5.51, 15.35], [-5.26, 3.77, 15.35], [-3.94, 0.93, 15.37], [-1.29, 0.98, 15.35], [-5.32, 6.39, 16.72], [-2.56, 2.9, 16.72], [-5.23, 1.84, 17.71], [-2.66, 0.03, 17.72], [-1.33, 4.75, 18.34], [-3.94, 4.65, 18.0], [-2.68, 2.59, 19.38], [-5.21, 6.69, 19.38], [-10.5, 1.98, 7.68], [-7.88, 7.3, 7.68], [-6.56, 4.64, 7.78], [-9.19, 4.64, 7.78], [-7.88, 2.69, 8.71], [-0.0, 6.6, 8.7], [-7.88, 5.55, 10.22], [-10.51, 3.73, 10.22], [-9.19, 0.92, 10.19], [-6.56, 0.93, 10.19], [-10.51, 6.5, 11.43], [-7.88, 2.79, 11.43], [0.0, 1.86, 12.76], [-7.88, 0.0, 12.76], [-6.57, 4.64, 12.76], [-9.19, 4.64, 12.76], [-7.89, 2.75, 14.03], [-10.5, 6.55, 14.03], [-7.89, 5.58, 15.35], [-10.5, 3.71, 15.36], [-9.2, 0.93, 15.44], [-6.59, 0.88, 15.34], [-0.1, 6.43, 16.64], [-7.78, 2.85, 16.65], [-0.09, 2.01, 18.07], [-7.8, 7.27, 18.07], [-6.55, 4.53, 18.34], [-9.19, 4.65, 17.8], [-8.07, 2.36, 19.22], [-10.33, 6.93, 19.22], [-5.7, 5.87, 30.65], [-3.17, 5.74, 30.71], [-4.74, 3.52, 30.72], [-5.7, 2.15, 28.78], [-6.6, 4.6, 28.77], [-4.8, 7.13, 28.77], [-5.7, 5.86, 26.69], [-3.09, 5.83, 26.73], [-4.8, 3.41, 26.73], [-5.73, 2.2, 24.73], [-6.61, 4.64, 24.75], [-4.81, 7.17, 24.66], [-5.76, 5.9, 22.61], [-3.23, 5.73, 22.81], [-4.68, 3.53, 22.81], [-5.57, 2.42, 20.79], [-7.26, 3.65, 22.62], [-4.84, 7.42, 20.86], [-9.21, 0.92, 30.65], [-6.67, 0.79, 30.71], [-8.24, 5.99, 30.72], [-9.2, 4.63, 28.78], [-10.1, 7.08, 28.77], [-8.3, 2.18, 28.77], [-9.2, 0.91, 26.69], [-6.6, 0.88, 26.73], [-8.3, 5.89, 26.73], [-9.2, 4.63, 24.68], [-10.08, 7.1, 24.68], [-8.33, 2.17, 24.68], [-9.2, 0.93, 22.55], [-6.63, 0.9, 22.7], [-8.28, 6.06, 22.69], [-9.21, 4.65, 20.73], [-10.28, 7.03, 20.88], [-8.15, 2.28, 20.88], [-2.2, 3.4, 30.65], [-10.17, 3.27, 30.71], [-1.24, 1.04, 30.72], [-2.19, 7.1, 28.78], [-3.1, 2.12, 28.77], [-1.3, 4.65, 28.77], [-2.19, 3.39, 26.69], [-10.1, 3.36, 26.73], [-1.3, 0.94, 26.73], [-2.17, 7.06, 24.72], [-3.09, 2.09, 24.67], [-1.28, 4.62, 24.75], [-2.14, 3.37, 22.62], [-10.13, 3.23, 22.7], [-1.28, 0.94, 22.7], [-2.33, 6.85, 20.78], [-3.06, 1.86, 20.86], [-0.69, 5.6, 22.59]], "relaxed_positions_A": [[-5.25, 1.98, 7.68], [-2.62, 7.3, 7.68], [-1.31, 4.64, 7.78], [-3.94, 4.64, 7.78], [-2.62, 2.69, 8.71], [-5.25, 6.6, 8.7], [-2.62, 5.55, 10.22], [-5.25, 3.73, 10.22], [-3.94, 0.92, 10.19], [-1.31, 0.93, 10.19], [-5.25, 6.5, 11.43], [-2.63, 2.79, 11.43], [-5.25, 1.86, 12.76], [-2.63, 0.0, 12.76], [-1.31, 4.64, 12.76], [-3.94, 4.64, 12.76], [-2.66, 2.78, 14.05], [-5.22, 6.5, 14.05], [-2.62, 5.53, 15.35], [-5.26, 3.76, 15.35], [-3.94, 0.93, 15.38], [-1.3, 0.97, 15.35], [-5.28, 6.39, 16.69], [-2.6, 2.9, 16.69], [-5.24, 1.8, 17.7], [-2.64, 0.06, 17.71], [-1.33, 4.72, 18.16], [-3.94, 4.64, 18.06], [-2.63, 2.66, 19.38], [-5.25, 6.63, 19.38], [-10.5, 1.98, 7.68], [-7.88, 7.3, 7.68], [-6.56, 4.64, 7.78], [-9.19, 4.64, 7.78], [-7.88, 2.69, 8.71], [-0.0, 6.6, 8.7], [-7.88, 5.55, 10.22], [-10.51, 3.73, 10.22], [-9.19, 0.92, 10.19], [-6.56, 0.93, 10.19], [-10.51, 6.5, 11.43], [-7.88, 2.79, 11.43], [0.0, 1.86, 12.76], [-7.88, 0.0, 12.76], [-6.57, 4.64, 12.76], [-9.19, 4.64, 12.76], [-7.88, 2.76, 14.04], [-10.51, 6.52, 14.04], [-7.88, 5.59, 15.38], [-10.51, 3.7, 15.38], [-9.19, 0.93, 15.43], [-6.58, 0.89, 15.35], [-0.05, 6.47, 16.63], [-7.84, 2.82, 16.62], [-0.05, 1.99, 18.16], [-7.83, 7.29, 18.16], [-6.55, 4.56, 18.16], [-9.19, 4.64, 17.82], [-7.98, 2.46, 19.24], [-10.41, 6.83, 19.24], [-5.7, 5.89, 30.66], [-3.16, 5.76, 30.71], [-4.74, 3.53, 30.72], [-5.69, 2.16, 28.78], [-6.59, 4.61, 28.77], [-4.8, 7.14, 28.78], [-5.69, 5.88, 26.7], [-3.09, 5.85, 26.73], [-4.79, 3.43, 26.74], [-5.72, 2.18, 24.69], [-6.6, 4.64, 24.75], [-4.79, 7.17, 24.7], [-5.76, 6.0, 22.7], [-3.23, 5.67, 22.88], [-4.65, 3.61, 22.88], [-5.44, 2.59, 20.76], [-7.23, 3.76, 22.5], [-5.02, 7.51, 20.78], [-9.2, 0.93, 30.66], [-6.67, 0.8, 30.71], [-8.24, 6.0, 30.72], [-9.2, 4.64, 28.78], [-10.1, 7.09, 28.77], [-8.3, 2.19, 28.78], [-9.19, 0.92, 26.7], [-6.59, 0.89, 26.73], [-8.3, 5.9, 26.74], [-9.19, 4.64, 24.65], [-10.05, 7.12, 24.61], [-8.34, 2.16, 24.61], [-9.19, 0.92, 22.32], [-6.61, 0.99, 22.63], [-8.28, 6.07, 22.69], [-9.2, 4.64, 20.76], [-10.69, 8.07, 20.28], [-7.71, 1.22, 20.28], [-2.2, 3.41, 30.66], [-10.17, 3.28, 30.71], [-1.23, 1.05, 30.72], [-2.19, 7.12, 28.78], [-3.09, 2.13, 28.77], [-1.3, 4.67, 28.78], [-2.19, 3.4, 26.7], [-10.1, 3.37, 26.73], [-1.29, 0.95, 26.74], [-2.16, 7.1, 24.69], [-3.09, 2.11, 24.7], [-1.28, 4.63, 24.75], [-2.12, 3.28, 22.7], [-10.11, 3.21, 22.69], [-1.27, 0.85, 22.63], [-2.44, 6.69, 20.76], [-2.86, 1.77, 20.78], [-0.65, 5.51, 22.5]], "largest_force_eV_per_A": 0.045}, "notes_on_the_results": {"warnings": ["The joined cell has rearranged, moving an atom of H in AcH₂ by 2.2 Å, and another search could end elsewhere.", "In the joined cell, through much of the slab of AcH₂, some distances between neighbours have changed by about 1.2 Å beyond any strain, so it may no longer have the structure that is named."]}, "run_times": ["structure search with the learned potential PET-MAD and D3 (114 atoms): 276 s on 16 vCPUs (AMD EPYC).", "r²SCAN+rVV10 relaxation of a slab in our DFT code, 11 runs (54 to 114 atoms): 110 to 4,160 s each on 16 vCPUs (AMD EPYC).", "r²SCAN+rVV10 single point of a slab in our DFT code, 7 runs (54 to 114 atoms): 55 to 4,376 s each on 16 vCPUs (AMD EPYC, Intel Xeon)."]}